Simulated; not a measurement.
{"formula": "NbCuIn", "space_group": "I4mm", "property": "optical response and colour of a metal", "method": {"name": "r²SCAN", "program": "dft", "known_error": "In our tests on 21 metals, its reflectance near 633 nm missed the measured one by 4 percentage points in the median, but by 19 to 28 in copper, TiN and AuAl₂, and in an earlier test by 38 in VN."}, "notes": ["The spectrum is that of independent particles, without local fields or spin–orbit coupling. The free electrons' damping isn't calculated, but taken as 0.1 eV. The transitions between bands are smeared by 0.1 eV, and their lifetimes, which would smooth peaks and dips, are left out.", "A reflectance is a flat surface's at normal incidence, and the colour is that of its mirror reflection in daylight. They and ε are means over polarisations. The film is free-standing and has that mean ε, and the sunlight is AM1.5G. The sphere is far smaller than the wavelength, and a value for a range is a mean over photon energy. The dip is the lowest clear local minimum from 390 to 750 nm, and its place is only rough.", "r²SCAN puts the filled d bands of Cu too high, so any transitions from them begin too low, in a true metal by some tenths of an eV.", "The lowest plasmon is taken as the first energy at which ε₁ rises through zero with an ε₂ under 2, or under 5 if that zero is sharp. The strongest peak of energy loss can lie far higher. Over 8 eV ε₁ often grazes zero, so the plasmon can be many eV wide, and another zero could have counted. Its energy hasn't been tested against measurement."], "values": {"unscreened_plasma_energy_of_free_electrons_eV": 4.58, "least_unscreened_plasma_energy_over_polarisations_eV": 2.87, "polarisation_of_plasmon_and_onset": "across c", "lowest_plasmon_eV": 14.55, "interband_onset_eV": null, "reflectance_percent": {"450 nm": 50, "550 nm": 47, "633 nm": 48, "650 nm": 48}, "permittivity_at_633_nm": {"ε1": 6.0, "ε2": 18}, "dip_in_reflectance": {"wavelength_nm": 570, "reflectance_percent": 47}, "interband_ε2": {"0.5 eV": 28, "0.75 eV": 36, "1 eV": 31, "1.25 eV": 26, "1.5 eV": 21, "2 eV": 18, "3 eV": 25, "5 eV": 12}, "colour_CIELAB": {"L*": 74, "a*": 2, "b*": -4, "C*": 4}, "sunlight_absorbed_by_an_opaque_piece_percent": 45, "daylight_through_a_10_nm_film_percent": 24, "width_of_hyperbolic_range_eV": 0.0, "absorption_of_a_small_sphere_in_water_um2_per_um3": {"400 to 700 nm": 10, "700 to 1350 nm": 5.8}, "mean_interband_ε2_from_800_to_2500_nm": 29}, "structure": {"cell": {"a": 2.985, "c": 11.296}, "sites": [["Nb", "2a", 0, 0, 0], ["Cu", "2a", 0, 0, 0.3482], ["In", "2a", 0, 0, 0.6929]], "relaxed_in": "r²SCAN", "starting_structure": "a calculated one from the Alexandria database"}, "ground_state": {"method": "r²SCAN", "program": "dft", "energy_above_hull_meV_per_atom": 66, "magnetic_order": "none"}, "notes_on_the_results": {"notes": ["The free electrons' plasma energy is 4.58 eV (5.2 across c and 2.9 along c). The plasmon is given for light polarised across c, where the crystal conducts best. That polarisation's ε₁ first rises through zero at 1.51 eV, but with an ε₂ of 19 that is too damped to count as a plasmon. The lowest zero that is sharp, or has little loss, is the plasmon at 14.55 eV.", "Up to 8 eV, the mean ε₂ of the transitions between bands has local peaks of 37 at 0.8 eV and 25 at 3.0 eV. For light polarised across c, the ε₂ of the transitions between bands is already over 1 at 0.3 eV, the lowest energy that is looked at, so no onset is given. A clear window, in which it stays under 1 just above the plasmon, is looked for only where the plasmon lies under 5 eV.", "At 633 nm, depending on the polarisation, it reflects 46% across c and 51% along c, a contrast of 6 points by the unrounded values.", "The absorption of a small sphere of it in water has no strong, clear peak between 0.5 and 5 eV, but rises to 43 μm² per μm³ by 5 eV. The sphere's plasmon needs ε₁ near −3.5 and a small ε₂.", "From 0.36 eV to 1.50 eV, ε₁ is negative for one polarisation and positive for another, and that is the widest of several such stretches. But to count as hyperbolic it has to be larger in size than ε₂ in both, and no such range is 0.05 eV wide. Within that stretch it comes nearest at 0.60 eV, where ε is −36 + 37i across c and 24 + 43i along c."]}, "run_times": {"this_property": ["r²SCAN single point with independent-particle optics (3 atoms, 1,125 k-points, 44 bands, k·p interpolation between the k-points): 40 s on 4 vCPUs (Intel Xeon)."]}}